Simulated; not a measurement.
{"formula": "Ba5In2", "space_group": "Ibam", "property": "electric field gradients and quadrupole couplings", "method": {"name": "r²SCAN", "program": "dft", "known_error": "These runs use the DFT code's usual PAW data, as the ground state did."}, "notes": ["The gradients are for atoms at rest. Vzz is the tensor's principal value of largest size. A coupling is the size of eQVzz/h, for the isotope's tabulated quadrupole moment Q (Stone, IAEA, INDC(NDS)-0833, 2021). A site's number counts its element's sites in the structure's order.", "Spin–orbit coupling is left out, which can move the gradients at and beside In. In our tests it moved some heavy elements' by next to nothing, and Bi's in Bi₂Se₃ by over half.", "The gradients are those of the magnetic state, whose order, uneven filling of the orbitals or slight distortion can give a site a gradient or an asymmetry that the structure's symmetry forbids. Where it makes a site's atoms differ, the largest is given. An NQR line leaves out the hyperfine field of that order, which would split it."], "caution": "Some of these results are doubtful; see the notes after them.", "structure": {"cell": {"a": 8.815, "b": 17.822, "c": 8.202}, "sites": [["Ba", "4a", 0, 0, 0.25], ["Ba", "8g", 0, 0.2331, 0.25], ["Ba", "8j", 0.1468, 0.4185, 0], ["In", "8j", 0.2445, 0.6216, 0]], "relaxed_in": "r²SCAN", "starting_structure": "a calculated one from the Alexandria database"}, "values": {"sites": {"Ba1": {"Vzz_1e21_V_per_m2": -2.02, "asymmetry": 0.21, "isotope": "137Ba", "quadrupole_coupling_size_MHz": 11.5, "highest_NQR_line_MHz": 5.81}, "Ba2": {"Vzz_1e21_V_per_m2": -3.3, "asymmetry": 0.26, "isotope": "137Ba", "quadrupole_coupling_size_MHz": 18.9, "highest_NQR_line_MHz": 9.53}, "Ba3": {"Vzz_1e21_V_per_m2": -7.5, "asymmetry": 0.84, "isotope": "137Ba", "quadrupole_coupling_size_MHz": 42.8, "highest_NQR_line_MHz": 23.8}, "In": {"Vzz_1e21_V_per_m2": 2.32, "asymmetry": 0.46, "Vzz_axis": "at 35° to its shortest bond (to Ba)", "isotope": "115In", "quadrupole_coupling_size_MHz": 43.2, "highest_NQR_line_MHz": 7.08}}}, "ground_state": {"method": "r²SCAN", "program": "dft", "energy_above_hull_meV_per_atom": 8, "magnetic_order": "ferrimagnetic", "kind_of_order_is_decided_in_this_method": false}, "notes_on_the_results": {"notes": ["At Ba1, Ba2 and Ba3, a coarser mesh of k-points may change the gradient by up to a quarter, or by 0.04 × 10²¹ V/m² where it is small.", "Where the asymmetry is near 1, Vzz's sign and axis say little.", "The remaining notes are on the crystal's structure and ground state.", "The magnetic order is undecided, since the lowest states are too close to rank with confidence. DFT often gives a metal weak moments that the real one lacks, so this one's may not be real."]}, "run_times": {"this_property": ["r²SCAN single point with electric field gradients (14 atoms, 320 k-points, spin-polarised): 1.7 min on 16 vCPUs (Intel Xeon).", "r²SCAN single point with electric field gradients on a coarser k-mesh as a check (14 atoms, 128 k-points, spin-polarised): 9.7 min on 4 vCPUs (Intel Xeon).", "Together these used 66 vCPU-minutes."]}}